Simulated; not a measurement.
{"fragment": "MoF6", "formula": "MoF6", "covered_by": "F*, 20 in the cell, or 14.8 a nm²", "face": "Mo₃Si(110)", "about": "Part of a network of reactions for the thermal atomic layer deposition of Mo3Si on itself. The slab was cut from the crystal at rev-vdW-DF2's lattice (a = 4.891 Å), and is 6.7 Å thick, with its lowest 44% of atoms held and Si outermost. In rev-vdW-DF2 it had the lowest surface energy of 15 endings of 5 low-index faces that aren't polar, each in its smallest cell, at chemical potentials midway between those of the film's equilibria with its two neighbouring solids. In rev-vdW-DF2's tests of this slab with Cl, CO and an adatom, a finer k-mesh than the energies' moved an energy of adsorption by up to 0.008 eV (0.5%), a wider cell (where the site was the same) by 0.005 eV (0.3%), and more held layers by 0.05 eV (3.1%), where the percentages are of those energies' mean size.", "method": "Plane-wave PAW DFT in our DFT code. rev-vdW-DF2 made the structures and vibrations, from starts that learned potentials proposed, and r²SCAN+rVV10, optB88-vdW and RPBE are single points on those structures. optB88-vdW is close kin to rev-vdW-DF2, so their agreement shows little. RPBE has no dispersion, so it binds large fragments too weakly, to the slab and to each other. A star marks what is adsorbed. Energies are electronic, with no zero-point energy unless they say so. PET-MAD ran with D3 dispersion. The slab is Mo48Si24, with its lowest 32 atoms held, in a cell of 1.35 nm² by 25 Å, with a dipole correction. Its k-mesh is 2×2 shifted for structures and 3×3 shifted for energies, which are extrapolated from a Gaussian smearing of 0.2 eV. Each energy had a search for lower electronic states. rev-vdW-DF2's also tested for a magnet, and the other methods have spin only where it found one. In a bond or a structure the slab's atoms are marked (s) and the layer's (l), and z is from the slab's highest atom under the layer alone. Atoms count as bonded within 1.22 times the sum of their covalent radii plus 0.1 Å, and hollows of different stacking aren't told apart. Wavenumbers are with the slab held still, so by the reduced mass the stretch of a bond to one of its atoms is too low, by up to about half where that atom is much the lighter. The layer is held still too, so the stretch of a heavy atom's bond to one of its light atoms can be several times too low. The layer's copies are spectators, and whatever the equation names is added to them. Every structure has that same count, which stay whole on the slab but are arranged anew, and its energy is taken against the layer alone, as its own search arranged it, which needn't be the lowest way. What is added can squeeze the spectators into the rest of a small cell, which can cost more than on a wide face at this coverage. Only a metal atom that is added, bare or in a complex, may bond to spectators, and not if one of its ligands is their like. Any other bond to one counts as another species, and so as another step. Whether such a layer would form, or last at a process's temperature, isn't tested here.", "the_layer_alone_in_rev-vdW-DF2": {"copies_by_their_bonds": {"F to 1 Mo and 1 Si": 13, "F to 1 Si": 7}, "it_rebuilds_the_face": "It moves atoms of the slab by up to about 1.2 Å."}, "known_errors": ["Against 9 binding energies of H, O and small molecules on Ru, Rh and Ir, derived from measurements, the mean absolute error was 0.33 eV (29% of the mean size) in rev-vdW-DF2, 0.49 (43%) in r²SCAN+rVV10, 0.33 (29%) in optB88-vdW and 0.29 (25%) in RPBE. In rev-vdW-DF2, all of them were too strong. RPBE's error is mostly that of NH₃ and two alkanes, which it binds too weakly or not at all. In rev-vdW-DF2, 7 differences between them of over 0.2 eV (0.61 on average) were 25% off, and 100% had the right sign. So rev-vdW-DF2 missed our pass mark (0.2 eV and 25%, with differences under 50% off and 85% right in sign). Trends between faces are barely tested. No measured case had a halogen, a precursor or a large ligand, or was on Mo or a compound.", "In all 26 whole reactions that were checked against tabulated enthalpies (of metal halides, carbonyls and RuO₄), all four methods put the way from the gaseous precursor to the film too far uphill, by a mean 1.6 to 1.9 eV a molecule (47% to 57% of the mean size). Their spread doesn't show this error, and how it's shared among the steps is unknown.", "That check is of clean faces. Among spectators only two values were checked, water's binding among O on Ru and CO's barrier to burning among O on Rh (with 0.44 of a layer, against the measured 0.5), and the mean absolute error was 0.18 eV (20% of the mean size) in rev-vdW-DF2, 0.33 (37%) in r²SCAN+rVV10, 0.18 (21%) in optB88-vdW and 0.27 (30%) in RPBE. These are too few for a pass.", "A lower arrangement may exist. A fragment that is no step's reactant has seldom had such a start.", "Of 161 random states and tops on covered faces, a search twice as long from another seed found one lower by over 0.1 eV for 29 (18%), by 1.12 eV at most, and only a higher one for 25. It found one for 1 of the 2 that had none.", "In 14 random cases with no spin in the narrower cells, VASP's r²SCAN+rVV10 gave the saddles' heights over their two ends within 0.008 eV of this program's on average (1.0% of their mean size), and 0.04 eV at worst."], "search": "The learned potential PET-MAD relaxed 112 starts, and then 64 changes to the lowest. The starts brought the free molecule down onto the layer or into a hole in it, or took its poses from the clean face, so a lower form may lie behind a barrier. Some were set aside, as one of the slab's atoms left its site (8 starts); it bonded to a spectator (5 starts). Another learned potential relaxed the lowest again. DFT relaxed 6 of the proposed structures.", "reaction": "MoF6(g) → MoF6*", "its_energy_eV": {"covered": {"rev-vdW-DF2": -0.59, "r²SCAN+rVV10": -0.97, "optB88-vdW": -0.86, "RPBE": 0.45, "range": "1.42 eV, 198% of their mean size (0.38 eV without RPBE)", "signs": "differ, but only by RPBE's"}, "clean": {"rev-vdW-DF2": -1.98, "r²SCAN+rVV10": -2.59, "optB88-vdW": -2.22, "RPBE": -1.26}}, "rise_from_the_clean_face_eV": {"rev-vdW-DF2": 1.39, "r²SCAN+rVV10": 1.62, "optB88-vdW": 1.37, "RPBE": 1.71, "range": "0.34 eV, 22% of their mean size (0.25 eV without RPBE)", "signs": "agree"}, "in_rev-vdW-DF2": {"bonded": "F to 1 Mo", "bonded_on_the_clean_face": "F to 1 Si (×2); F to 1 Mo", "bonds_to_the_slab_Å": {"F2–Mo(s)": [2.18]}, "own_bonds_Å": {"Mo1–F2": 2.08, "Mo1–F3": 1.86, "Mo1–F4": 1.83, "Mo1–F5": 1.85, "Mo1–F6": 1.83, "Mo1–F7": 1.84}, "bader_charge_e": -0.37, "bader_charges_e": {"Mo1": 2.94, "F2": -0.69, "F3": -0.55, "F4": -0.51, "F5": -0.54, "F6": -0.5, "F7": -0.52}, "work_function_eV": {"the_layer_alone": 6.29, "with_it": 6.6}, "moment_of_the_cell_μB": 0.45, "wavenumbers_cm-1": "38 46 55 83 102 108 131 161 188 241 243 257 261 284 287 338 572 651 699 704 711", "to_the_nearest_spectators_Å": ["F3–F(l) 2.62", "F4–F(l) 2.64", "F5–F(l) 2.74"], "structure_Å": "Mo1 0.00 0.00 2.92; F2 -0.39 -0.03 0.87; F3 0.58 1.76 2.75; F4 -1.72 0.61 3.11; F5 1.66 -0.60 2.36; F6 0.45 0.08 4.69; F7 -0.56 -1.74 3.18; Mo(s) -0.51 -0.22 -1.29; F(l) -0.20 2.67 0.43; F(l) -3.15 0.54 0.90; F(l) 2.49 -2.18 0.28"}, "doubts": ["Some of these results are doubtful; see the notes after them."], "notes_on_the_results": {"doubts": ["MoF6*, with the layer, moves an atom of the slab by about 1.28 Å, so it doesn't simply lie on the face as that was cut."]}, "run_times": ["a search for a fragment's layers with the learned potential PET-MAD (104 atoms): 5,550 s on 16 vCPUs (AMD EPYC).", "anneals by molecular dynamics, and relaxations with a learned potential, and not DFT (92 atoms): 136 s on one shared H100.", "relaxations with a learned potential, and not DFT, 2 runs (92 to 99 atoms): 2 s each on one shared H100.", "rev-vdW-DF2 relaxation of a slab in our DFT code, 11 runs (92 to 99 atoms): 98 to 897 s each on 16 vCPUs (AMD EPYC, Intel Xeon).", "rev-vdW-DF2 single point on a slab in our DFT code, with a search for lower electronic states, 5 runs (92 to 99 atoms): 50 to 519 s each on 16 vCPUs (AMD EPYC, Intel Xeon).", "a search for a fragment's poses with the learned potential PET-MAD (79 atoms): 708 s on 16 vCPUs (AMD EPYC).", "a search for a fragment's poses among spectators with the learned potential PET-MAD (99 atoms): 1,013 s on 16 vCPUs (Intel Xeon).", "r²SCAN+rVV10 single point on a slab in our DFT code, with a search for lower electronic states, 2 runs (92 to 99 atoms): 194 to 665 s each on 16 vCPUs (AMD EPYC).", "optB88-vdW single point on a slab in our DFT code, with a search for lower electronic states, 2 runs (92 to 99 atoms): 208 to 619 s each on 16 vCPUs (Intel Xeon).", "RPBE single point on a slab in our DFT code, with a search for lower electronic states, 2 runs (92 to 99 atoms): 86 to 311 s each on 16 vCPUs (AMD EPYC, Intel Xeon).", "rev-vdW-DF2 force constants of an adsorbate by finite differences in our DFT code, 2 runs (99 atoms): 636 to 1,790 s each on 16 vCPUs (AMD EPYC)."]}